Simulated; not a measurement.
{"formula": "Sr2RuRhGe2", "space_group": "P-4m2", "property": "orbital make-up of the electronic states", "method": {"name": "r²SCAN, with Löwdin's projections of the states", "program": "our DFT code", "known_error": "In our tests on 61 crystals, our DFT code and VASP agreed within 0.05 eV on a centre and 1 point on a share nine times in ten, but another choice of orbitals often changes a share by 10 to 60% of itself, and typically moves a centre by 0.1 eV, or by 0.3 for an early metal's d and 0.7 for a metal's p."}, "notes": ["Our DFT code projects the states on free atoms' orbitals, made orthogonal by Löwdin's method, and our own script averages over energy, so counts and shares are approximate.", "A shell's centre is the mean energy of the middle 80% of its filled states, over all its element's atoms, and its marks are the means around their 10% and 90% points. Its count includes its share of the bonds, so a formally empty shell has one too.", "Energies are from the Fermi level, and states are counted down to −12 eV, or −17 for Ge 4s and Ge 4p. A shell may have gaps between its marks, so its centre is a mean and needn't be a level. Weight in a distant band can pull a mark far out, and the centre too.", "Densities of states are of both spins, and are converged to about 5%, except beside narrow peaks and in dips. Those at the Fermi level are averaged over about 0.1 eV, so beside a steep edge they take in its tail.", "The rest of the states lies in shells that aren't named, such as most elements' outer s, or in no orbital, as between the atoms. Most metals' empty p shells aren't projected on, so their neighbours' counts and shares take in part of that weight.", "The empty d shell of Sr is projected on for the shares, and not for the counts.", "The d shell of Sr is wide enough to take in part of the neighbours' states, so its weight at the Fermi level can be too high."], "values": {"filled_shells": {"Ru 4d": {"electrons_per_atom": 7.6, "centre_eV": -2.33, "lower_mark_eV": -4.6, "upper_mark_eV": -1.0}, "Rh 4d": {"electrons_per_atom": 8.5, "centre_eV": -2.86, "lower_mark_eV": -4.6, "upper_mark_eV": -1.4}, "Ge 4s": {"electrons_per_atom": 1.5, "centre_eV": -9.1, "lower_mark_eV": -9.8, "upper_mark_eV": -5.3}, "Ge 4p": {"electrons_per_atom": 3.2, "centre_eV": -3.11, "lower_mark_eV": -4.7, "upper_mark_eV": -0.9}}, "states_at_the_fermi_level_per_eV_per_atom": 0.55, "mean_states_per_eV_per_atom_in_ranges_from_the_fermi_level": {"−1.5 to 0 eV": 0.63, "−0.3 to 0 eV": 0.45, "0 to 0.3 eV": 0.61, "0 to 1.5 eV": 0.73}, "shares_at_the_fermi_level_percent": {"Sr 4d": 41, "Ru 4d": 19, "Ge 4p": 19, "Rh 4d": 10, "Ge 4s": 2, "the rest": 11}, "states_at_the_fermi_level_per_eV_per_atom_of_its_element": {"Sr 4d": 0.68, "Ru 4d": 0.62, "Rh 4d": 0.33, "Ge 4s": 0.026, "Ge 4p": 0.31}}, "structure": {"cell": {"a": 4.307, "c": 7.479}, "sites": [["Sr", "2g", 0, 0.5, 0.3146], ["Ru", "1a", 0, 0, 0], ["Rh", "1b", 0.5, 0.5, 0], ["Ge", "2g", 0, 0.5, 0.8327]], "relaxed_in": "r²SCAN", "starting_structure": "a calculated one from the Open Quantum Materials Database"}, "ground_state": {"method": "r²SCAN", "program": "our DFT code", "energy_above_hull_meV_per_atom": 3, "magnetic_order": "none"}, "notes_on_the_results": {"notes": ["Within 1.5 eV of the Fermi level the density of states, per eV and atom and averaged over about 0.1 eV, is highest (1.35) at the lower end of that range. Within 1.5 eV of the Fermi level it is lowest (0.20) at −0.35 eV."]}, "run_times": {"this_property": ["Our DFT code, r²SCAN single point with density of states, 2 runs (6 atoms, 320 k-points, 2,025-point k-mesh for the density of states): 57 to 60 s each on 4 vCPUs (AMD EPYC).", "Of these, the runs added for the analysis of the shells (methods run: r²SCAN) used 3.8 vCPU-minutes.", "Of these, the runs added for the analysis of the Fermi level (methods run: r²SCAN) used 4.0 vCPU-minutes.", "A calculation may also rest on runs that weren't added for it."]}}